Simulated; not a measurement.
{"formula": "Zr3TiC2Sb2", "space_group": "P3m1", "property": "plasma frequency and Fermi velocity", "method": {"name": "r²SCAN", "program": "The DFT code and BoltzTraP2 26.3.1", "known_error": "In our tests on 28 metals, its plasma frequencies missed the measured ones by 13% in the median and were mostly too high, most of all in the magnets Fe and FeSn, at 1.7 and 2.6 times the measured."}, "notes": ["BoltzTraP2 interpolated the bands from 1320 irreducible k-points. The sums over the Fermi surface are at 300 K, without spin–orbit coupling. The plasma frequency is Drude's, unscreened. All electrons are taken to have one mean free path λ, which isn't calculated. Correlations that make electrons heavier are left out."], "values": {"plasma_frequency_eV": 4.63, "rms_fermi_velocity_1e5_m_per_s": 5.13, "resistivity_times_mean_free_path_1e-16_ohm_m2": 12.4, "lowest_plasma_frequency_eV": 3.54, "highest_plasma_frequency_eV": 5.08, "resistivity_times_mean_free_path_along_best_axis_1e-16_ohm_m2": 10.2, "resistivity_times_mean_free_path_along_worst_axis_1e-16_ohm_m2": 21.1}, "structure": {"cell": {"a": 3.407, "c": 13.725}, "sites": [["Zr", "1a", 0, 0, 0], ["Zr", "1a", 0, 0, 0.3346], ["Zr", "1b", "1/3", "2/3", 0.5144], ["Ti", "1b", "1/3", "2/3", 0.8335], ["C", "1c", "2/3", "1/3", 0.4245], ["C", "1c", "2/3", "1/3", 0.9095], ["Sb", "1a", 0, 0, 0.6816], ["Sb", "1b", "1/3", "2/3", 0.1673]], "relaxed_in": "r²SCAN", "starting_structure": "a calculated one from the Open Quantum Materials Database"}, "ground_state": {"method": "r²SCAN", "program": "dft", "energy_above_hull_meV_per_atom": 55, "magnetic_order": "none"}, "notes_on_the_results": {"notes": ["The plasma frequency is 5.08 eV in the ab plane and 3.54 along c, with a root mean square of 4.63. On their own k-mesh, these sums have 0.54 states per eV and atom at the Fermi level.", "The resistivity times λ is 10.2 × 10⁻¹⁶ Ω m² in the ab plane and 21.1 along c, with a harmonic mean of 12.4."]}, "run_times": {"this_property": ["r²SCAN single point with band energies (8 atoms, 432 k-points, bands at 88 k-points): 25 s on 4 vCPUs (AMD EPYC).", "r²SCAN single point with band energies, 6 runs (8 atoms, 432 k-points): from 11 s (bands at 180 k-points) to 25 s (bands at 1,320 k-points) on 16 vCPUs (AMD EPYC), summing to 1.7 min.", "BoltzTraP2, band interpolation and Boltzmann transport, 4 runs (8 atoms, 7 bands): from 5 s (88 irreducible k-points) to 13 s (1,320 irreducible k-points) on 4 vCPUs (AMD EPYC), summing to 29 s.", "Together these used 30 vCPU-minutes."]}}